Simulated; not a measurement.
{"fragment": "PtCl2", "formula": "PtCl2", "face": "PtSi(011)", "about": "Part of a network of reactions for the thermal atomic layer deposition of PtSi on itself. The slab was cut from the crystal at rev-vdW-DF2's lattice (a = 5.657, b = 3.626, c = 5.967 Å), and is 8.2 Å thick, with its lowest 50% of atoms held and Si outermost. In rev-vdW-DF2 it had the lowest surface energy of 37 endings of 9 low-index faces that aren't polar, each in its smallest cell, at chemical potentials midway between those of the film's equilibria with its two neighbouring solids. In rev-vdW-DF2's tests of this slab with Cl, CO and an adatom, a finer k-mesh than the energies' moved an energy of adsorption by up to 0.02 eV (1.4%), and more held layers by 0.11 eV (9.7%), where the percentages are of those energies' mean size.", "method": "Plane-wave PAW DFT. rev-vdW-DF2 made the structures and vibrations, from starts that learned potentials proposed, and r²SCAN+rVV10, optB88-vdW and RPBE are single points on those structures. optB88-vdW is close kin to rev-vdW-DF2, so their agreement shows little, and RPBE has no dispersion, so it binds large fragments too weakly. A star marks what is adsorbed. Each fragment is alone in its cell on a clean face, where a film that grows is crowded and rough. Energies are electronic, with no zero-point energy unless they say so. The slab is Pt48Si48, with its lowest 48 atoms held, in a cell of 1.58 nm² by 25 Å, with a dipole correction. Its k-mesh is 2×2 shifted for structures and 2×2 shifted for energies, which are extrapolated from a Gaussian smearing of 0.2 eV. Each energy had a search for lower electronic states. rev-vdW-DF2's also tested for a magnet, and the other methods have spin only where it found one. Free molecules and solids were relaxed in rev-vdW-DF2 too, in cells and meshes of their own, and each method has one cutoff for them and the slab. Atoms count as bonded within 1.22 times the sum of their covalent radii plus 0.1 Å, and hollows of different stacking aren't told apart. Wavenumbers are with the slab held still, so by the reduced mass the stretch of a bond to one of its atoms is too low, by up to about half where that atom is much the lighter.", "search": "The learned potential PET-MAD relaxed 112 starts, which were made by docking it at random sites. It then tried 64 changes to the lowest. Another learned potential relaxed 144 more starts. DFT relaxed 5 of the proposed structures.", "known_errors": ["Against 9 binding energies of H, O and small molecules on Ru, Rh and Ir, derived from measurements, the mean absolute error was 0.33 eV (29% of the mean size) in rev-vdW-DF2, 0.49 (43%) in r²SCAN+rVV10, 0.33 (29%) in optB88-vdW and 0.29 (25%) in RPBE. In rev-vdW-DF2, all of them were too strong. RPBE's error is mostly that of NH₃ and two alkanes, which it binds too weakly or not at all. In rev-vdW-DF2, 7 differences between them of over 0.2 eV (0.61 on average) were 25% off, and 100% had the right sign. So rev-vdW-DF2 missed our pass mark (0.2 eV and 25%, with differences under 50% off and 85% right in sign). Trends between faces are barely tested. No measured case had a halogen, a precursor or a large ligand, or was on Mo or a compound.", "In all 26 whole reactions that were checked against tabulated enthalpies (of metal halides, carbonyls and RuO₄), all four methods put the way from the gaseous precursor to the film too far uphill, by a mean 1.6 to 1.9 eV a molecule (47% to 57% of the mean size). Their spread doesn't show this error, and how it's shared among the steps is unknown.", "A random 75 early fragments were searched again, about three times as hard and from another seed. In rev-vdW-DF2 that found a state over 0.1 eV lower (3% of a mean formation energy) in 6 of them, by at most 0.8 eV. The larger ones among them had had about 50 to 65 starts on PET-MAD, where later ones have 112."], "first_starts_that_became_something_else_on_PET-MAD": {"Pt* + 2 Cl*": 30, "PtCl* + Cl*": 27}, "adsorption_energy_eV": {"reaction": "PtCl2(g) → PtCl2*", "unpaired_electrons_in_the_gas": 2, "rev-vdW-DF2": -4.4, "r²SCAN+rVV10": -4.82, "optB88-vdW": -4.33, "RPBE": -3.56, "range": "1.26 eV, 29% of their mean size (0.49 eV without RPBE)", "signs": "agree"}, "formation_energy_eV": {"reaction": "Pt(solid) + 2 HCl(g) → PtCl2* + H2(g)", "rev-vdW-DF2": -1.61, "r²SCAN+rVV10": -1.92, "optB88-vdW": -1.7, "RPBE": -1.4, "range": "0.52 eV, 31% of their mean size (0.31 eV without RPBE)", "signs": "agree"}, "desorption": {"about": "Whole, by detailed balance with an ideal gas, assuming that every collision sticks with no barrier, on 15 sites a nm². It may react sooner. The adsorbate's atoms vibrate harmonically on a rigid slab, with imaginary modes and those under 50 cm⁻¹ raised to that, which understates the entropy of what is loosely bound.", "°C": [200, 300, 400], "rev-vdW-DF2_zero_point_change_on_adsorbing_eV": 0.01, "free_energy_of_adsorption_at_10_Pa_eV": {"rev-vdW-DF2": [-3.15, -2.91, -2.66], "r²SCAN+rVV10": [-3.58, -3.33, -3.08], "optB88-vdW": [-3.09, -2.84, -2.6], "RPBE": [-2.32, -2.07, -1.82]}, "log10_rate_constant_per_s": {"rev-vdW-DF2": [-29.9, -21.9, -16.3], "r²SCAN+rVV10": [-34.4, -25.6, -19.5], "optB88-vdW": [-29.2, -21.3, -15.8], "RPBE": [-21.0, -14.5, -10.0], "range": [13.4, 11.1, 9.5], "range_without_RPBE": [5.2, 4.3, 3.7]}}, "in_rev-vdW-DF2": {"bonded": "Pt to 2 Pt and 2 Si; Cl to 1 Si", "bonds_to_the_slab_Å": {"Pt1–Si(s)": [2.23, 2.45], "Pt1–Pt(s)": [2.85, 2.87], "Cl2–Si(s)": [2.16]}, "own_bonds_Å": {"Pt1–Cl2": 2.79, "Pt1–Cl3": 2.26}, "bader_charge_e": -1.49, "bader_charges_e": {"Pt1": -0.46, "Cl2": -0.62, "Cl3": -0.4}, "work_function_eV": {"clean": 5.07, "with_it": 5.63}, "d_band_centre_of_the_bonded_atoms_when_clean_eV": -3.4, "largest_move_of_a_slab_atom_Å": 0.16, "wavenumbers_cm-1": "32 50 57 68 96 103 157 284 349", "poses_and_their_eV_above_it_on_the_structures_mesh": [["Pt to 2 Pt and 2 Si; Cl to 1 Si", 0.0], ["Pt to 2 Pt and 2 Si; Cl to 1 Si (×2)", 0.15], ["Pt to 1 Pt and 1 Si; Cl to 1 Si", 0.3]], "structure_Å": "Pt1 0.00 0.00 1.39; Cl2 -2.18 -1.61 2.01; Cl3 0.81 0.24 3.48; Pt(s) -1.16 0.78 -1.10; Pt(s) 0.92 -1.25 -1.03; Si(s) -1.37 -1.50 0.02; Si(s) 1.17 1.13 -0.14"}, "run_times": ["a search for a fragment's poses with the learned potential PET-MAD (99 atoms): 730 s on 16 vCPUs (Intel Xeon).", "relaxations with a learned potential, and not DFT (99 atoms): 17 s on one shared H100.", "rev-vdW-DF2 relaxation of a slab, 6 runs (96 to 99 atoms): 43 to 876 s each on 16 vCPUs (AMD EPYC, Intel Xeon).", "rev-vdW-DF2 single point on a slab, with a search for lower electronic states, 3 runs (96 to 99 atoms): 25 to 1,042 s each on 16 vCPUs (AMD EPYC, Intel Xeon).", "r²SCAN+rVV10 single point on a slab, with a search for lower electronic states, 2 runs (96 to 99 atoms): 137 to 282 s each on 16 vCPUs (AMD EPYC, Intel Xeon).", "optB88-vdW single point on a slab, with a search for lower electronic states, 2 runs (96 to 99 atoms): 35 to 42 s each on 16 vCPUs (AMD EPYC).", "RPBE single point on a slab, with a search for lower electronic states, 2 runs (96 to 99 atoms): 25 to 86 s each on 16 vCPUs (AMD EPYC, Intel Xeon).", "rev-vdW-DF2 force constants of an adsorbate by finite differences in the DFT code (99 atoms): 323 s on 16 vCPUs (AMD EPYC)."]}